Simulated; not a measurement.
{"formula": "NaSrIrCl6", "space_group": "P-31c", "property": "Bader charges", "method": {"name": "r²SCAN+rVV10, with Bader's analysis of the density", "program": "our DFT code", "known_error": "In our tests on over 100 crystals, our DFT code's and VASP's mean charges of an element differed by 0.01 e in the median, and by about 0.3 e at most, in perchlorates, where our DFT code's match a calculation with all the electrons."}, "notes": ["A Bader charge is not an oxidation state: in a salt it's usually smaller, and in an alloy it also counts how the atoms share the space.", "Our own script averages the atoms' charges, and gives any maximum of the density on a bond between two like atoms of a non-metal or metalloid to those atoms.", "The values leave out spin–orbit coupling.", "The remaining notes are on the crystal's structure and ground state.", "In our tests on compounds of Rh, Ir, Pd, Pt or Au with oxygen or a halogen, the gap in r²SCAN+rVV10 was typically 30 to 50% narrower than HSE06's, which may itself be too wide.", "With spin–orbit coupling a gap in r²SCAN+rVV10 is usually too narrow, so it needn't be nearer the real one than the gap without."], "structure": {"cell": {"a": 6.791, "c": 11.389}, "sites": [["Na", "2b", 0, 0, 0], ["Sr", "2c", "1/3", "2/3", 0.25], ["Ir", "2d", "2/3", "1/3", 0.25], ["Cl", "12i", 0.0571, 0.382, 0.6269]], "relaxed_in": "r²SCAN+rVV10", "starting_structure": "a calculated one from the Alexandria database"}, "values": {"mean_charges_e": {"Na": 0.89, "Sr": 1.63, "Ir": 1.06, "Cl": -0.6}, "mean_basin_volumes_Å3": {"Na": 9.7, "Sr": 19.0, "Ir": 15.0, "Cl": 30.5}}, "ground_state": {"method": "r²SCAN+rVV10", "program": "our DFT code", "energy_above_hull_meV_per_atom": 72, "magnetic_order": "none"}, "run_times": {"this_property": ["Our DFT code, r²SCAN+rVV10 single point with Bader charges (18 atoms, 144 k-points): 26 s on 16 vCPUs (Intel Xeon)."]}}